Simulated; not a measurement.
{"formula": "HeAs2O3", "space_group": "Fd-3m", "property": "band gap", "method": {"name": "HSE06, without phonons or spin–orbit coupling, but for the values that name the coupling", "program": "dft", "known_error": "In our tests on crystals of molecules or rare-gas atoms, HSE06's gap was 2 to 4.6 eV narrower than our G₀W₀'s and 3.8 narrower than one measured band gap, though 0.3 above one edge of absorption."}, "values": {"band_gap_eV": 5.28, "gap_type": "indirect", "valence_top_at": "X", "conduction_bottom_at": "Γ", "least_direct_gap_eV": 5.47, "least_direct_gap_at": "Γ", "band_gap_with_spin_orbit_eV": 5.27}, "structure": {"origin_choice": 2, "cell": {"a": 11.184}, "sites": [["He", "16c", 0, 0, 0], ["As", "32e", 0.2728, 0.2728, 0.2728], ["O", "48f", 0.4519, 0.125, 0.125]], "relaxed_in": "r²SCAN+rVV10", "starting_structure": "a calculated one from the Materials Cloud three-dimensional crystals database, as copied in the data set Massive Atomic Diversity"}, "ground_state": {"method": "r²SCAN+rVV10", "program": "dft", "energy_above_hull_meV_per_atom": 14, "band_gap_eV": 4.42, "magnetic_order": "none"}, "notes_on_the_results": {"notes": ["The gap with spin–orbit coupling is HSE06's, less the 0.01 eV that the coupling takes from the gap in r²SCAN on this structure."]}, "run_times": {"this_property": ["HSE06 single point with band energies (24 atoms, 16 k-points, bands at 2 k-points): 29 s on 16 vCPUs (AMD EPYC).", "r²SCAN single point, 2 runs (24 atoms): 10 s (5×5×5 k-mesh) and 24 s (3×3×3 k-mesh) on 4 vCPUs.", "r²SCAN single point with band energies, 2 runs (24 atoms, 3×3×3 k-mesh): 8 s (bands at 5 k-points) and 51 s (bands at 21 k-points) on 4 vCPUs.", "r²SCAN+SOC single point with band energies (24 atoms, 3×3×3 k-mesh, with a search for the band edges over many further k-points): 9 s on 16 vCPUs (AMD EPYC).", "Together these used 16 vCPU-minutes.", "Of these, the runs added for a study of the band edges with spin–orbit coupling (methods run: r²SCAN, r²SCAN+SOC) used 8.6 vCPU-minutes.", "A calculation may also rest on runs that weren't added for it."]}}